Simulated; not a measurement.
{"material": "amorphous SiO₂/largely crystalline HfO₂ with an oxide layer of 75% Ti and 25% Be", "family": "dipole layers between amorphous silica and largely crystalline hafnia", "design": {"dopant": "Ti", "codopant": "Be", "share": 25}, "added_cations_1e14_per_cm2": {"Be": 1.81, "Ti": 5.44}, "method": "Learned potentials made this structure. NEP89 quenched the two films, and PET-MAD relaxed them, and then, with every mass set to 25 u, melted the middle of the stack at 5000 K, held it at 3200 K for 4.5 ps, cooled it to 1400 K in 9 ps and then to 100 K, and relaxed it. r²SCAN at 500 eV (PAW, Γ point, dipole correction) then relaxed it for up to 12 steps, towards 0.12 eV/Å. Atoms tagged 0 stayed where the potentials put them, and those tagged 2 moved as one body. The undoped stacks' and crystalline oxides' values were calculated beforehand in the DFT code, with the same PAW files. A threshold shift is the vacuum step of a blank, which is the same stack with a layer of HfO₂, less this stack's.", "check_against_measurements": "This method missed its check: for six elements, differences between mean shifts were 0.32 V off, where 0.25 was allowed and predicting no change gives 0.44. That supports a large change's direction, and not its size. The other quantities are unchecked. No measured shift was compared for Be. Measured with Ti alone, in other stacks: about +0.25 V for 1 nm of its oxide (Maeng et al., Applied Physics Letters 96, 082905, 2010).", "limits": "There is no silicon channel, gate metal or fixed charge, and the layer was put at the interface by hand. The potentials have no explicit long-range electrostatics. PET-MAD's energies favour large dipoles more than r²SCAN's do, so it probably exaggerates differences between layers. The slab's free faces can set its gap. The melt's height is fixed by an assumed volume for each oxide, which the added thickness mostly repeats.", "note": "This is one small glass. Its step scatters from glass to glass by 0.6 to 1.2 V, depending on the layer, so only the mean of many is a prediction. A state's shares are as the DFT code divides it among the atoms, and another division would give other shares.", "zero_of_the_shifts": "The blank only adds HfO₂ to HfO₂, which should shift nothing, yet its vacuum step lies 0.26 ± 0.05 V from that of the stack with no layer, for an unknown cause. So the zero of these shifts is unsure by about that much, and those from the blank were mostly more negative than the measured ones. This layer's mean shift is negative from the blank and positive from the stack with no layer, so the calculation doesn't show which way it moves a threshold.", "threshold_shift_of_all_cells_V": {"mean": -0.066, "standard_error": 0.066, "cells": 126, "mean_from_the_stack_with_no_layer": 0.199}, "r2SCAN": {"vacuum_step_hafnia_less_silica_eV": -2.102, "slab_gap_eV": 2.737, "highest_filled_state_shares": {"O": 0.94, "Si": 0.04, "Hf": 0.0, "Be": 0.01, "Ti": 0.0}, "lowest_empty_state_shares": {"O": 0.18, "Si": 0.0, "Hf": 0.03, "Be": 0.0, "Ti": 0.78}, "threshold_shift_V": 1.555, "largest_force_left_eV_per_angstrom": 0.103, "dopants": {"Be": {"effective_coordination_number": 3.12, "oxygen_bond_angstrom": 1.57, "share_of_its_oxygens_on_Si": 0.71, "share_of_its_oxygens_on_Hf": 0.29}, "Ti": {"effective_coordination_number": 4.26, "oxygen_bond_angstrom": 1.864, "share_of_its_oxygens_on_Si": 0.33, "share_of_its_oxygens_on_Hf": 0.67}}, "Si_O_Si_bridges": 40, "oxygens_on_one_Si": 16, "O_O_bonds": 0}, "structure_from_the_learned_potentials": {"cell_angstrom": [10.5, 10.5, 29.0], "elements": "O O Si Si O O O O O Si O O O Si Si Si O O Si O Si O O Si O Si O Si O O O O O O O Si Si O Si O Si Si Si O O O Si Si O Si O O O O Si O O Si O O O O O O Si O O O O O Si O Hf O O O O Hf Hf Hf O O O O O Hf O Hf O Hf O O O O Hf Hf O O Hf O O O Hf Hf Hf O O O O Hf O O Hf O O Hf Hf O O O O O O O O Hf O Hf O O O O Hf O O O Hf Hf O Hf O O Hf O O Be O O Ti O Be Ti O O Ti O O O O Ti O Ti O Ti O O", "tags": "0101110001010011111010110011101101100000001000010100000110111011010100112212122211112121211122221212111212221122211211221221111211121221222112121111111111111111111111", "positions_angstrom": [[4.548, 9.423, 6.426], [9.93, 3.501, 9.42], [1.286, 8.733, 9.035], [0.714, 2.612, 9.855], [1.93, 10.21, 12.685], [3.246, 0.815, 10.632], [8.358, 1.677, 8.596], [8.595, 7.397, 7.889], [8.01, 4.345, 7.701], [4.703, 6.249, 10.414], [7.079, 8.586, 5.936], [0.688, 1.588, 11.181], [4.397, 6.359, 8.813], [4.321, 5.8, 7.316], [5.67, 8.089, 12.683], [1.439, 1.248, 15.39], [8.84, 8.553, 10.286], [5.412, 6.882, 13.807], [9.73, 5.432, 11.502], [0.946, 1.65, 8.578], [9.348, 7.324, 9.345], [2.76, 8.645, 8.347], [5.79, 1.091, 9.743], [5.873, 3.78, 11.379], [8.089, 6.135, 5.71], [7.242, 4.876, 6.356], [7.236, 8.445, 12.45], [4.322, 1.762, 9.904], [4.953, 9.395, 13.373], [6.336, 0.711, 5.454], [5.059, 7.622, 11.232], [3.378, 5.674, 11.128], [6.229, 2.314, 7.493], [6.84, 8.71, 18.064], [2.17, 4.012, 12.849], [0.662, 1.818, 6.967], [0.393, 9.435, 6.36], [3.767, 2.085, 8.428], [6.037, 2.273, 5.896], [2.039, 2.406, 6.391], [8.977, 3.139, 8.165], [6.831, 1.205, 8.494], [1.849, 0.305, 11.244], [0.237, 0.528, 6.061], [6.647, 10.227, 7.873], [4.456, 2.57, 5.755], [3.451, 2.866, 7.01], [8.484, 9.243, 11.724], [1.895, 8.942, 5.918], [2.11, 4.738, 11.391], [9.952, 2.892, 6.882], [6.951, 3.549, 5.384], [3.434, 4.455, 7.292], [9.718, 8.455, 5.767], [8.378, 7.651, 6.302], [4.513, 3.062, 10.841], [1.905, 3.646, 10.192], [3.227, 8.516, 6.773], [8.15, 0.285, 11.528], [9.565, 3.857, 11.849], [8.005, 5.814, 17.857], [3.613, 6.975, 6.446], [7.119, 2.825, 11.151], [5.942, 5.218, 10.619], [6.135, 9.835, 6.375], [8.99, 5.957, 10.153], [0.512, 7.299, 9.211], [5.483, 6.278, 16.474], [0.296, 9.447, 7.973], [5.799, 5.492, 6.75], [4.53, 6.629, 15.164], [1.282, 9.604, 10.342], [1.468, 0.124, 22.086], [5.302, 8.878, 21.607], [9.571, 9.382, 17.858], [0.099, 0.128, 23.559], [6.961, 7.016, 19.974], [9.305, 1.874, 23.186], [1.467, 7.124, 22.085], [9.305, 8.873, 23.189], [7.051, 1.294, 17.778], [7.581, 3.659, 19.996], [1.836, 0.074, 20.02], [8.031, 4.998, 15.109], [5.348, 7.127, 23.565], [6.981, 3.539, 14.348], [8.159, 0.124, 23.615], [3.409, 5.483, 19.698], [2.579, 1.874, 21.803], [4.638, 4.247, 17.035], [4.414, 7.51, 18.916], [4.474, 2.682, 18.293], [0.1, 7.127, 23.56], [8.159, 3.625, 23.613], [4.052, 8.873, 23.19], [6.716, 7.124, 22.091], [9.515, 7.381, 15.7], [0.052, 5.38, 21.602], [0.411, 8.768, 16.539], [7.827, 1.875, 21.803], [8.154, 2.114, 13.449], [9.808, 2.191, 18.337], [1.648, 4.589, 14.665], [1.467, 3.624, 22.086], [2.975, 8.845, 19.494], [8.159, 7.124, 23.616], [5.348, 0.126, 23.564], [7.828, 5.375, 21.802], [10.372, 4.633, 19.14], [3.369, 1.784, 19.59], [7.83, 8.874, 21.803], [5.348, 3.626, 23.565], [4.051, 5.374, 23.191], [9.237, 6.367, 12.753], [2.422, 3.682, 20.029], [4.052, 1.873, 23.192], [8.077, 1.796, 19.423], [4.279, 10.455, 19.043], [0.053, 8.879, 21.603], [5.301, 5.379, 21.608], [2.151, 7.033, 20.019], [0.099, 3.626, 23.558], [2.907, 3.625, 23.613], [0.441, 1.12, 14.071], [9.491, 7.323, 19.733], [0.332, 0.482, 18.6], [5.253, 5.16, 18.76], [6.717, 0.123, 22.092], [6.856, 0.082, 19.954], [0.225, 4.934, 16.483], [3.637, 7.97, 15.406], [2.907, 0.124, 23.614], [8.769, 5.491, 19.785], [0.052, 1.879, 21.601], [2.581, 8.875, 21.799], [0.594, 0.368, 16.504], [9.304, 5.374, 23.188], [6.716, 3.625, 22.091], [5.301, 1.88, 21.607], [1.046, 3.695, 17.964], [5.25, 10.111, 16.322], [2.906, 7.124, 23.613], [8.371, 8.903, 19.52], [2.58, 5.375, 21.801], [2.753, 4.908, 17.837], [7.665, 1.642, 11.905], [2.858, 0.508, 15.174], [0.758, 8.972, 14.634], [10.184, 7.473, 13.861], [9.798, 9.101, 12.743], [0.614, 10.015, 13.453], [9.973, 2.541, 13.076], [1.078, 6.406, 14.164], [3.616, 5.235, 15.226], [9.044, 5.69, 16.365], [5.786, 3.217, 15.811], [10.331, 3.682, 14.273], [0.822, 5.711, 11.38], [1.83, 8.907, 17.907], [5.941, 10.416, 18.028], [5.739, 4.056, 12.981], [4.121, 9.706, 14.987], [1.88, 1.844, 18.295], [6.041, 6.906, 18.348], [1.725, 2.802, 15.858], [9.34, 0.196, 19.946]]}, "structure_after_r2SCAN": {"cell_angstrom": [10.5, 10.5, 29.0], "elements": "O O Si Si O O O O O Si O O O Si Si Si O O Si O Si O O Si O Si O Si O O O O O O O Si Si O Si O Si Si Si O O O Si Si O Si O O O O Si O O Si O O O O O O Si O O O O O Si O Hf O O O O Hf Hf Hf O O O O O Hf O Hf O Hf O O O O Hf Hf O O Hf O O O Hf Hf Hf O O O O Hf O O Hf O O Hf Hf O O O O O O O O Hf O Hf O O O O Hf O O O Hf Hf O Hf O O Hf O O Be O O Ti O Be Ti O O Ti O O O O Ti O Ti O Ti O O", "tags": "0101110001010011111010110011101101100000001000010100000110111011010100112212122211112121211122221212111212221122211211221221111211121221222112121111111111111111111111", "positions_angstrom": [[4.548, 9.423, 6.426], [9.935, 3.502, 9.419], [1.286, 8.733, 9.035], [0.723, 2.622, 9.847], [1.967, 10.235, 12.675], [3.268, 0.853, 10.643], [8.358, 1.677, 8.596], [8.595, 7.397, 7.889], [8.01, 4.345, 7.701], [4.738, 6.264, 10.404], [7.079, 8.586, 5.936], [0.711, 1.604, 11.178], [4.397, 6.359, 8.813], [4.321, 5.8, 7.316], [5.725, 8.121, 12.659], [1.529, 1.293, 15.385], [8.881, 8.58, 10.28], [5.477, 6.923, 13.791], [9.784, 5.479, 11.501], [0.946, 1.65, 8.578], [9.354, 7.338, 9.338], [2.76, 8.645, 8.347], [5.802, 1.102, 9.748], [5.949, 3.809, 11.353], [8.089, 6.135, 5.71], [7.242, 4.876, 6.356], [7.289, 8.468, 12.431], [4.343, 1.79, 9.905], [5.027, 9.433, 13.364], [6.336, 0.711, 5.454], [5.09, 7.643, 11.223], [3.43, 5.67, 11.137], [6.229, 2.314, 7.493], [6.955, 8.794, 18.064], [2.192, 4.028, 12.835], [0.662, 1.818, 6.967], [0.393, 9.435, 6.36], [3.767, 2.085, 8.428], [6.037, 2.273, 5.896], [2.039, 2.406, 6.391], [8.977, 3.139, 8.165], [6.831, 1.205, 8.494], [1.874, 0.322, 11.231], [0.237, 0.528, 6.061], [6.647, 10.227, 7.873], [4.456, 2.57, 5.755], [3.451, 2.866, 7.01], [8.535, 9.277, 11.713], [1.895, 8.942, 5.918], [2.145, 4.753, 11.371], [9.952, 2.892, 6.882], [6.951, 3.549, 5.384], [3.434, 4.455, 7.292], [9.718, 8.455, 5.767], [8.378, 7.651, 6.302], [4.572, 3.089, 10.845], [1.918, 3.656, 10.186], [3.227, 8.516, 6.773], [8.202, 0.319, 11.519], [9.63, 3.908, 11.861], [8.103, 5.924, 17.864], [3.613, 6.975, 6.446], [7.194, 2.86, 11.101], [5.99, 5.248, 10.598], [6.135, 9.835, 6.375], [9.007, 5.983, 10.17], [0.512, 7.299, 9.211], [5.576, 6.359, 16.459], [0.296, 9.447, 7.973], [5.799, 5.492, 6.75], [4.611, 6.689, 15.154], [1.303, 9.617, 10.336], [1.618, 0.205, 22.094], [5.453, 8.959, 21.615], [9.714, 9.411, 17.892], [0.25, 0.209, 23.567], [7.064, 7.104, 19.977], [9.455, 1.955, 23.194], [1.617, 7.205, 22.093], [9.455, 8.953, 23.197], [7.194, 1.362, 17.791], [7.712, 3.729, 20.006], [1.965, 0.142, 20.023], [8.137, 5.046, 15.146], [5.498, 7.208, 23.573], [7.097, 3.589, 14.341], [8.31, 0.205, 23.622], [3.528, 5.565, 19.687], [2.73, 1.955, 21.81], [4.746, 4.332, 17.027], [4.534, 7.59, 18.909], [4.586, 2.788, 18.314], [0.25, 7.208, 23.568], [8.31, 3.706, 23.621], [4.202, 8.954, 23.198], [6.866, 7.205, 22.099], [9.642, 7.416, 15.716], [0.202, 5.461, 21.61], [0.537, 8.82, 16.547], [7.978, 1.955, 21.811], [8.237, 2.154, 13.421], [9.945, 2.266, 18.354], [1.724, 4.636, 14.648], [1.617, 3.705, 22.093], [3.104, 8.924, 19.488], [8.309, 7.204, 23.624], [5.498, 0.207, 23.572], [7.979, 5.456, 21.81], [10.457, 4.75, 19.076], [3.482, 1.867, 19.579], [7.98, 8.954, 21.811], [5.498, 3.707, 23.573], [4.202, 5.454, 23.199], [9.314, 6.414, 12.764], [2.513, 3.765, 20.033], [4.203, 1.954, 23.2], [8.211, 1.867, 19.434], [4.41, 10.545, 19.042], [0.203, 8.959, 21.61], [5.452, 5.46, 21.616], [2.287, 7.118, 20.033], [0.25, 3.706, 23.566], [3.057, 3.706, 23.621], [0.518, 1.161, 14.085], [9.585, 7.4, 19.826], [0.46, 0.546, 18.604], [5.376, 5.243, 18.751], [6.867, 0.204, 22.1], [6.996, 0.158, 19.97], [0.371, 4.994, 16.459], [3.734, 8.038, 15.419], [3.058, 0.205, 23.622], [8.868, 5.578, 19.785], [0.202, 1.96, 21.608], [2.731, 8.955, 21.807], [0.7, 0.412, 16.513], [9.454, 5.455, 23.195], [6.866, 3.706, 22.099], [5.451, 1.96, 21.615], [1.147, 3.759, 17.954], [5.368, 10.2, 16.311], [3.057, 7.205, 23.62], [8.485, 8.981, 19.529], [2.73, 5.455, 21.809], [2.867, 4.987, 17.844], [7.748, 1.691, 11.877], [2.946, 0.554, 15.166], [0.818, 9.03, 14.637], [10.273, 7.52, 13.858], [9.844, 9.147, 12.744], [0.662, 10.061, 13.45], [10.061, 2.589, 13.075], [1.181, 6.459, 14.14], [3.698, 5.296, 15.228], [9.167, 5.736, 16.385], [5.896, 3.304, 15.804], [10.394, 3.718, 14.298], [0.874, 5.75, 11.362], [1.977, 8.966, 17.899], [6.062, 10.489, 18.012], [5.873, 4.103, 12.965], [4.227, 9.765, 14.982], [2.005, 1.909, 18.287], [6.157, 6.978, 18.334], [1.81, 2.845, 15.86], [9.478, 0.269, 19.95]]}, "run_times": ["melt and quench of 2 cells with the learned potential PET-MAD, 64 runs (166 atoms): 2,324 to 5,666 s each on 4 vCPUs (AMD EPYC, Intel Xeon).", "r²SCAN relaxation, 128 runs (166 atoms): 115 to 806 s each on 16 vCPUs (AMD EPYC, Intel Xeon).", "HSE06 single point, 4 runs (166 atoms): 637 to 804 s each on 16 vCPUs (AMD EPYC, Intel Xeon)."]}